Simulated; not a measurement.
{"formula": "CrThS3", "space_group": "Pnma", "property": "surface energy and band edges", "of": {"face": "(0 1 0)", "termination": "half a plane of Cr, with S at 0.51 Å beneath it as cut"}, "method": {"name": "r²SCAN on a slab, with HSE06 for the band edges that are marked so", "program": "dft", "known_error": "Magnets with a gap are untested, and on ten faces of other crystals ionisation energies were on average 0.8 eV too low in r²SCAN and 0.4 eV off in HSE06, and up to 1.7 and 1.1 too low."}, "notes": ["The slab was started in the crystal's magnetic order, and no other was tried at the face.", "The moments are sizes, for each element's outermost atoms, however deep those lie. Each is within a sphere whose radius is about 0.4 of its atom's shortest bond, so a change in that bond at the face changes the value by that alone.", "The cut leaves half of one plane on each side, and a face that ends in a whole plane can have very different values.", "The cut breaks 12.9 Cr–S (2.40 to 2.79 Å) and 8.6 Th–S (3.09 to 3.10 Å) bonds per nm², for the two new faces together.", "The slab's atoms weren't shaken in DFT, so any distortion that orders the orbitals at the face may have been missed. In our tests with a U on six faces whose ions have a choice of orbitals, shaking lowered two surface energies, by 12 and 23%.", "The slab is bare and stoichiometric. A learned potential (PET-OMat) chose its cut and starting positions, from which r²SCAN relaxed it, with its middle held. A reconstruction may have been missed.", "The values leave out spin–orbit coupling.", "The remaining notes are on the crystal's structure and ground state.", "r²SCAN can choose the wrong magnetic order, or give one to a crystal that really has none."], "caution": "Some of these results are doubtful; see the notes after them.", "values": {"surface_energy_J_per_m2": 0.85, "ionisation_energy_eV": 5.26, "electron_affinity_eV": 4.64, "ionisation_energy_hse06_eV": 6.05, "electron_affinity_hse06_eV": 4.05, "gap_at_face_eV": 0.62, "tensile_surface_stress_averaged_over_directions_N_per_m": -0.7, "outer_atoms_move_out_from_slab_middle_A": {"Cr": -1.08}, "moment_within_spheres_of_topmost_atoms_μB": {"Cr": 3.27}, "their_moment_within_spheres_in_the_crystal_μB": {"Cr": 3.26}}, "structure": {"cell": {"a": 7.478, "b": 8.921, "c": 6.239}, "sites": [["Cr", "4a", 0, 0, 0], ["Th", "4c", 0.1166, 0.25, 0.452], ["S", "4c", 0.4599, 0.25, 0.6352], ["S", "8d", 0.1673, 0.5567, 0.6757]], "relaxed_in": "r²SCAN", "starting_structure": "a calculated one from the Materials Project", "slab": {"atoms": 120, "thickness_A": 26.8, "surface_cell": {"a": 6.24, "b": 14.96, "gamma": 90.0}}}, "ground_state": {"method": "r²SCAN", "program": "dft", "energy_above_hull_meV_per_atom": 0, "magnetic_order": "antiferromagnetic"}, "notes_on_the_results": {"notes": ["Relaxing forms new Cr–S bonds of 2.59 Å in place of severed ones.", "It moves Cr atoms by up to 1.7 Å, so the values are of a face that has rearranged, and may no longer end as it was cut.", "The remaining notes are on the crystal's structure and ground state.", "In its magnetic order, a distortion shifts atoms by up to 0.03 Å, which is averaged out in the structure that is given.", "Without a U, the gap in r²SCAN of a compound with moments on an open d shell can be several times too narrow."]}, "run_times": {"this_property": ["The learned potential PET-OMat, first guess at the structure, which DFT may not use (40 atoms): 13 s on 4 vCPUs (AMD EPYC).", "The learned potential PET-OMat, screening and relaxations of candidate slabs, 5 runs: from 61 s (at most 96 atoms, 1 face) to 6.2 min (at most 200 atoms, 8 faces) on 16 vCPUs (AMD EPYC), summing to 15 min.", "r²SCAN relaxation in a fixed cell, 9 runs (spin-polarised, cell with vacuum): from 96 s (40 atoms, 12 k-points, 7 steps) to 7.1 min (120 atoms, 6 k-points, 6 steps) on 16 vCPUs, summing to 39 min.", "r²SCAN relaxation in a fixed cell (160 atoms, 9 k-points, spin-polarised, cell with vacuum, 6 steps): 14 min on 32 vCPUs (AMD EPYC).", "r²SCAN single point, 22 runs (spin-polarised): from 27 s (40 atoms, 6 k-points, cell with vacuum) to 8.8 min (160 atoms, 9 k-points, cell with vacuum) on 16 vCPUs (AMD EPYC), summing to 49 min.", "r²SCAN single point (120 atoms, 28 k-points, spin-polarised, cell with vacuum): 6.8 min on 32 vCPUs (AMD EPYC).", "r²SCAN single point with band energies, 7 runs (spin-polarised): from 19 s (40 atoms, 18 k-points, bands at 1 k-point) to 19 min (160 atoms, 9 k-points, bands at 14 k-points, cell with vacuum) on 16 vCPUs (AMD EPYC), summing to 52 min.", "HSE06 single point with band energies (40 atoms, 8 k-points, bands at 4 k-points, spin-polarised): 84 s on 32 vCPUs (AMD EPYC).", "HSE06 single point, 4 runs (spin-polarised, cell with vacuum): from 2.6 min (40 atoms, 6 k-points) to 22 min (80 atoms, 4 k-points) on 16 vCPUs (AMD EPYC), summing to 47 min.", "HSE06 single point (80 atoms, 6 k-points, spin-polarised, cell with vacuum): 7.5 min on 32 vCPUs (AMD EPYC).", "Together these used 70 vCPU-hours.", "These runs were for 5 cuts of its faces together."]}}